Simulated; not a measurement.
{"formula": "NiPd", "space_group": "Pmma", "property": "band gap", "method": {"name": "HSE06, without phonons or spin–orbit coupling", "program": "dft", "known_error": "In our tests HSE06 closed several narrow gaps, of up to 0.3 eV, and an optical one of 0.75 eV. A zero can also be false where the real crystal has a lower symmetry."}, "notes": ["The remaining notes are on the crystal's structure and ground state.", "r²SCAN can give a metal moments that are too large, or that the real one lacks, and can choose the wrong order."], "caution": "The crystal's structure or ground state is in some doubt; see the notes after the results.", "values": {"band_gap_eV": 0.0}, "structure": {"cell": {"a": 4.338, "b": 2.697, "c": 4.453}, "sites": [["Ni", "2e", 0.25, 0, 0.1833], ["Pd", "2f", 0.25, 0.5, 0.6928]], "relaxed_in": "r²SCAN", "starting_structure": "a calculated one from the Open Quantum Materials Database"}, "ground_state": {"method": "r²SCAN", "program": "dft", "energy_above_hull_meV_per_atom": 72, "band_gap_eV": 0.0, "magnetic_order": "ferromagnetic"}, "notes_on_the_results": {"notes": ["Neither spin has a gap at the Fermi level in HSE06.", "The remaining notes are on the crystal's structure and ground state.", "The search of magnetic orders also led to another form, with space group Pmma and 13.06 Å³ per atom, which is 12 meV per atom lower.", "Another structure of this formula, one from the Materials Project in space group R-3m, lies 22 meV per atom below the crystal."]}, "run_times": {"this_property": ["HSE06 single point with band energies (4 atoms, 300 k-points, bands at 14 k-points, spin-polarised): 38 s on 16 vCPUs (AMD EPYC).", "HSE06 single point (4 atoms, 300 k-points, spin-polarised): 27 s on 16 vCPUs (AMD EPYC).", "Together these used 17 vCPU-minutes."]}}